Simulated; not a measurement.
{"formula": "Ba2CaCuV2F14", "space_group": "C2/c", "property": "band gap", "method": {"name": "HSE06, without phonons or spin–orbit coupling", "program": "dft", "known_error": "In our tests on 44 magnetic insulators of 3d metals, HSE06 missed the measured gap, mostly an edge of absorption, by 0.7 eV on average, and was usually too wide."}, "notes": ["Excitations within a partly filled d shell can absorb light far below this gap.", "Coordinates of k are in the reciprocal axes of the conventional cell.", "The remaining notes are on the crystal's structure and ground state.", "r²SCAN+U can choose the wrong magnetic order, or give one to a crystal that really has none."], "caution": "The crystal's structure or ground state is in some doubt; see the notes after the results.", "structure": {"cell": {"a": 13.809, "b": 5.368, "c": 14.812, "beta": 91.93}, "sites": [["Ba", "8f", 0.1893, 0.4332, 0.1225], ["Ca", "4e", 0, 0.9202, 0.25], ["Cu", "4a", 0, 0, 0], ["V", "8f", 0.1208, 0.4769, 0.3761], ["F", "8f", 0.0085, 0.4263, 0.6553], ["F", "8f", 0.0522, 0.0668, 0.1167], ["F", "8f", 0.0839, 0.2876, 0.4852], ["F", "8f", 0.1218, 0.205, 0.292], ["F", "8f", 0.1379, 0.2377, 0.9547], ["F", "8f", 0.1597, 0.2976, 0.7761], ["F", "8f", 0.2473, 0.0905, 0.5941]], "relaxed_in": "r²SCAN+U (U = 1 eV on V)", "starting_structure": "a calculated one from the Materials Project"}, "values": {"band_gap_eV": 3.3, "gap_type": "direct", "valence_top_at": "zone-boundary point k = (1, 0, 0)", "conduction_bottom_at": "zone-boundary point k = (1, 0, 0)", "least_direct_gap_eV": 3.3, "sizes_of_the_largest_moments_within_atomic_spheres_μB": {"V": 1.51, "Cu": 0.82}}, "ground_state": {"method": "r²SCAN+U", "program": "dft", "energy_above_hull_meV_per_atom": 0, "band_gap_eV": 1.07, "magnetic_order": "ferrimagnetic", "kind_of_order_is_decided_in_this_method": false}, "notes_on_the_results": {"notes": ["Both edges belong to the majority spin.", "The remaining notes are on the crystal's structure and ground state.", "The magnetic order is undecided, since the lowest states are too close to rank with confidence."]}, "run_times": {"this_property": ["HSE06 single point with band energies (40 atoms, 15 k-points, bands at 6 k-points, spin-polarised): 2.0 min on 32 vCPUs (AMD EPYC)."]}}